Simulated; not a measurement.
{"formula": "La3InSe6", "space_group": "Cmc2_1", "property": "band gap", "method": {"name": "HSE06, without phonons or spin–orbit coupling, but for the values that name the coupling", "program": "dft", "known_error": "In our tests on 150 semiconductors to which it gave 1 to 4 eV, HSE06 missed the measured gap by 0.3 eV on average, and was up to about 1 eV too narrow in ionic ones."}, "notes": ["HSE06's band edges were sought on its k-mesh, at points where the ground state's bands lie at or near their edges, and where its own levels pointed to a narrower gap. So a place that symmetry doesn't fix is usually taken from those bands, and is only rough.", "In our tests on 16 gaps under 4 eV, HSE06 with the coupling was 0.2 eV narrower than measured on average, and it can be 1 eV narrower in an ionic crystal.", "Coordinates of k are in the reciprocal axes of the conventional cell."], "caution": "The crystal's structure or ground state is in some doubt; see the notes after the results.", "structure": {"cell": {"a": 11.665, "b": 14.487, "c": 7.104}, "sites": [["La", "4a", 0, 0.0991, 0], ["La", "8b", 0.1852, 0.4011, 0.0869], ["In", "4a", 0, 0.3006, 0.6232], ["Se", "4a", 0, 0.2793, 0.2651], ["Se", "4a", 0, 0.4656, 0.7785], ["Se", "8b", 0.1617, 0.0293, 0.2925], ["Se", "8b", 0.1713, 0.2331, 0.8114]], "relaxed_in": "r²SCAN+rVV10", "starting_structure": "a calculated one from the Open Quantum Materials Database"}, "values": {"band_gap_eV": 2.55, "gap_type": "indirect", "valence_top_at": "Γ", "conduction_bottom_at": "near k = (0, 0, 0.39)", "least_direct_gap_eV": 2.65, "least_direct_gap_at": "zone-boundary point k = (0, 1, 0)", "band_gap_with_spin_orbit_eV": 2.48}, "ground_state": {"method": "r²SCAN+rVV10", "program": "dft", "energy_above_hull_meV_per_atom": 29, "band_gap_eV": 2.09, "magnetic_order": "none"}, "notes_on_the_results": {"notes": ["The gap with spin–orbit coupling is HSE06's, less the 0.07 eV that the coupling takes from the gap in r²SCAN on this structure.", "The remaining notes are on the crystal's structure and ground state.", "The crystal lies 29 meV per atom above another structure of this formula, one built by analogy with a form of Pr₃InSe₆, in space group Pnnm."]}, "run_times": {"this_property": ["HSE06 single point with band energies (20 atoms, 16 k-points, bands at 4 k-points): 40 s on 32 vCPUs (AMD EPYC).", "r²SCAN single point, 2 runs (20 atoms): 22 s (16 k-points) and 56 s (64 k-points) on 4 vCPUs (AMD EPYC).", "r²SCAN single point with band energies, 2 runs (20 atoms, 16 k-points): 20 s (bands at 24 k-points) and 29 s (bands at 46 k-points) on 16 vCPUs (AMD EPYC).", "r²SCAN+SOC single point with band energies (20 atoms, 16 k-points, with a search for the band edges over many further k-points): 4.0 min on 16 vCPUs (AMD EPYC).", "Together these used 1.7 vCPU-hours.", "Of these, the runs added for a study of the band edges with spin–orbit coupling (methods run: r²SCAN, r²SCAN+SOC) used 83 vCPU-minutes.", "A calculation may also rest on runs that weren't added for it."]}}